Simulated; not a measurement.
{"material": "amorphous SiO₂/largely crystalline HfO₂ with an oxide layer of 50% Cs and 50% Te", "family": "dipole layers between amorphous silica and largely crystalline hafnia", "design": {"dopant": "Te", "codopant": "Cs", "share": 50}, "added_cations_1e14_per_cm2": {"Cs": 3.63, "Te": 3.63}, "method": "Learned potentials made this structure. NEP89 quenched the two films, and PET-MAD relaxed them, and then, with every mass set to 25 u, melted the middle of the stack at 5000 K, held it at 3200 K for 4.5 ps, cooled it to 1400 K in 9 ps and then to 100 K, and relaxed it. r²SCAN at 500 eV (PAW, Γ point, dipole correction) then relaxed it for up to 12 steps, towards 0.12 eV/Å. Atoms tagged 0 stayed where the potentials put them, and those tagged 2 moved as one body. The undoped stacks' and crystalline oxides' values were calculated beforehand in the DFT code, with the same PAW files. A threshold shift is the vacuum step of a blank, which is the same stack with a layer of HfO₂, less this stack's.", "check_against_measurements": "This method missed its check: for six elements, differences between mean shifts were 0.32 V off, where 0.25 was allowed and predicting no change gives 0.44. That supports a large change's direction, and not its size. The other quantities are unchecked. No measured shift was compared for Cs. No measured shift was compared for Te.", "limits": "There is no silicon channel, gate metal or fixed charge, and the layer was put at the interface by hand. The potentials have no explicit long-range electrostatics. PET-MAD's energies favour large dipoles more than r²SCAN's do, so it probably exaggerates differences between layers. The slab's free faces can set its gap. The melt's height is fixed by an assumed volume for each oxide, which the added thickness mostly repeats.", "note": "This is one small glass. Its step scatters from glass to glass by 0.6 to 1.2 V, depending on the layer, so only the mean of many is a prediction. A state's shares are as the DFT code divides it among the atoms, and another division would give other shares.", "zero_of_the_shifts": "The blank only adds HfO₂ to HfO₂, which should shift nothing, yet its vacuum step lies 0.26 ± 0.05 V from that of the stack with no layer, for an unknown cause. So the zero of these shifts is unsure by about that much, and those from the blank were mostly more negative than the measured ones.", "threshold_shift_of_all_cells_V": {"mean": -1.445, "standard_error": 0.093, "cells": 127, "mean_from_the_stack_with_no_layer": -1.183}, "r2SCAN": {"vacuum_step_hafnia_less_silica_eV": 1.852, "slab_gap_eV": 1.609, "highest_filled_state_shares": {"O": 0.75, "Si": 0.0, "Hf": 0.05, "Te": 0.19, "Cs": 0.0}, "lowest_empty_state_shares": {"O": 0.71, "Si": 0.27, "Hf": 0.0, "Te": 0.0, "Cs": 0.02}, "threshold_shift_V": -3.082, "largest_force_left_eV_per_angstrom": 0.088, "dopants": {"Cs": {"effective_coordination_number": 4.16, "oxygen_bond_angstrom": 2.981, "share_of_its_oxygens_on_Si": 0.2, "share_of_its_oxygens_on_Hf": 0.67}, "Te": {"effective_coordination_number": 3.94, "oxygen_bond_angstrom": 1.982, "share_of_its_oxygens_on_Si": 0.0, "share_of_its_oxygens_on_Hf": 0.88}}, "Si_O_Si_bridges": 48, "oxygens_on_one_Si": 0, "O_O_bonds": 0}, "structure_from_the_learned_potentials": {"cell_angstrom": [10.5, 10.5, 30.0], "elements": "O Si O O Si Si O O O O O Si O Si O Si O O Si O O O O Si Si O Si O Si O Si O O O Si Si O O Si O O O Si O Si O Si Si Si O O O Si Si O O O Si O O O O O O O Si O O O O O O O O O Hf Hf O O O O O O O O Hf O O O O O O O Hf O O O O O O Hf Hf O O O O Hf O Hf Hf O O O Hf Hf O O O O Hf O O O Hf O Hf O O O Hf Hf Hf O Hf O Hf O Hf Hf Hf Hf O O Hf Te Te O O O Te Cs O O Te O O Cs O O O Cs Cs", "tags": "100000110010011000101101101111001010101110010001001100001110001000001010212211122222122112221212211112211111122111121221112122222222221111221111111111111111111111", "positions_angstrom": [[8.437, 9.429, 9.465], [5.124, 1.172, 6.056], [5.323, 3.706, 8.394], [8.865, 1.651, 5.759], [7.66, 2.62, 6.278], [10.136, 1.412, 6.729], [7.765, 1.398, 12.196], [3.742, 0.442, 10.19], [8.237, 4.099, 6.025], [4.528, 6.225, 8.4], [0.333, 8.474, 12.102], [8.641, 9.618, 7.886], [7.549, 8.554, 5.034], [3.549, 0.928, 11.72], [3.078, 2.476, 11.771], [0.167, 6.698, 8.42], [8.772, 8.165, 7.184], [3.753, 8.69, 8.861], [2.837, 9.986, 9.23], [9.89, 0.076, 7.607], [9.935, 4.295, 9.995], [5.045, 0.956, 12.384], [0.75, 8.021, 7.624], [9.828, 7.371, 11.416], [1.001, 9.916, 11.659], [2.434, 0.303, 7.919], [7.343, 8.671, 10.386], [8.256, 7.787, 11.404], [2.352, 3.483, 10.734], [3.326, 4.343, 9.81], [5.025, 7.752, 8.444], [9.002, 6.321, 5.215], [6.199, 1.78, 10.126], [10.246, 2.674, 7.757], [9.289, 1.687, 11.695], [6.013, 2.256, 8.59], [10.368, 0.527, 12.039], [3.163, 4.462, 6.996], [10.315, 2.841, 9.336], [1.468, 4.48, 11.678], [6.551, 9.792, 11.216], [3.552, 1.296, 5.675], [1.809, 5.321, 6.694], [2.415, 10.425, 12.368], [9.44, 5.14, 6.244], [1.423, 5.681, 8.247], [2.34, 0.419, 6.31], [10.349, 4.489, 11.566], [8.935, 7.883, 5.575], [7.305, 10.165, 7.161], [1.466, 9.704, 10.102], [9.741, 3.154, 12.321], [4.047, 4.688, 8.388], [1.264, 8.144, 6.074], [5.156, 1.198, 7.694], [0.493, 4.634, 5.974], [6.242, 7.85, 9.539], [6.397, 0.872, 11.457], [9.315, 1.801, 10.079], [9.471, 5.82, 7.721], [0.996, 1.225, 5.904], [10.416, 8.448, 5.171], [9.841, 5.905, 12.158], [2.024, 6.709, 5.828], [6.22, 2.295, 5.566], [6.49, 9.203, 6.113], [7.465, 2.416, 7.882], [5.609, 8.139, 6.968], [10.346, 7.132, 9.916], [2.268, 9.375, 5.787], [1.344, 2.57, 9.839], [5.518, 10.246, 5.378], [4.322, 5.032, 24.916], [0.564, 4.906, 17.624], [6.807, 10.281, 23.148], [8.282, 3.281, 24.535], [1.362, 4.892, 19.532], [5.34, 10.268, 19.276], [1.461, 1.245, 17.452], [1.557, 3.278, 23.15], [4.324, 8.53, 24.913], [6.804, 3.282, 23.153], [9.529, 3.29, 22.948], [4.325, 1.531, 24.913], [2.478, 6.689, 19.077], [5.692, 5.032, 23.443], [4.282, 10.283, 22.956], [1.49, 10.257, 15.095], [0.17, 3.12, 19.43], [1.557, 6.778, 23.152], [1.882, 1.526, 24.963], [9.577, 1.533, 24.902], [9.558, 6.667, 16.346], [0.443, 5.028, 23.435], [5.432, 8.588, 21.256], [7.136, 8.532, 24.964], [1.881, 5.026, 24.965], [2.003, 6.308, 15.418], [6.79, 5.408, 17.282], [5.492, 1.458, 21.171], [8.927, 4.92, 17.196], [0.446, 8.527, 23.432], [4.278, 6.783, 22.957], [8.068, 5.041, 21.166], [0.113, 10.259, 19.384], [8.09, 1.644, 20.807], [6.688, 5.072, 19.597], [2.938, 1.506, 21.034], [6.669, 8.46, 19.571], [0.447, 1.527, 23.432], [7.137, 1.53, 24.963], [6.005, 6.988, 14.941], [6.499, 8.349, 17.438], [9.284, 10.284, 20.844], [4.029, 3.283, 20.776], [1.882, 8.529, 24.963], [0.13, 1.477, 21.324], [6.806, 6.781, 23.153], [1.559, 10.279, 23.147], [1.369, 8.542, 19.646], [5.381, 5.076, 21.31], [8.131, 8.552, 21.071], [9.575, 5.034, 24.909], [9.255, 3.369, 20.794], [9.577, 8.53, 24.904], [8.283, 6.779, 24.536], [4.277, 3.286, 22.958], [9.529, 6.782, 22.948], [7.135, 5.031, 24.966], [3.027, 3.277, 24.542], [8.283, 10.28, 24.533], [5.694, 1.53, 23.441], [9.532, 10.282, 22.948], [3.029, 10.277, 24.539], [0.131, 8.545, 21.32], [0.942, 6.747, 16.878], [2.783, 8.544, 21.113], [9.236, 6.813, 20.831], [3.029, 6.777, 24.542], [5.695, 8.532, 23.441], [3.975, 10.212, 20.825], [8.262, 3.895, 18.942], [0.141, 5.038, 21.212], [1.441, 1.498, 19.575], [2.357, 10.252, 16.712], [3.945, 6.673, 20.803], [7.836, 10.227, 19.253], [2.641, 3.279, 19.252], [2.84, 4.985, 21.075], [5.572, 6.848, 16.735], [8.975, 9.717, 16.413], [5.459, 3.417, 19.38], [2.648, 10.205, 19.253], [6.602, 1.321, 19.493], [0.044, 6.927, 19.292], [7.873, 6.796, 19.313], [7.26, 4.682, 13.822], [8.949, 3.742, 15.785], [5.36, 6.724, 19.265], [1.329, 8.736, 17.449], [1.277, 3.255, 15.166], [3.385, 7.445, 13.431]]}, "structure_after_r2SCAN": {"cell_angstrom": [10.5, 10.5, 30.0], "elements": "O Si O O Si Si O O O O O Si O Si O Si O O Si O O O O Si Si O Si O Si O Si O O O Si Si O O Si O O O Si O Si O Si Si Si O O O Si Si O O O Si O O O O O O O Si O O O O O O O O O Hf Hf O O O O O O O O Hf O O O O O O O Hf O O O O O O Hf Hf O O O O Hf O Hf Hf O O O Hf Hf O O O O Hf O O O Hf O Hf O O O Hf Hf Hf O Hf O Hf O Hf Hf Hf Hf O O Hf Te Te O O O Te Cs O O Te O O Cs O O O Cs Cs", "tags": "100000110010011000101101101111001010101110010001001100001110001000001010212211122222122112221212211112211111122111121221112122222222221111221111111111111111111111", "positions_angstrom": [[8.421, 9.437, 9.454], [5.124, 1.172, 6.056], [5.323, 3.706, 8.394], [8.865, 1.651, 5.759], [7.66, 2.62, 6.278], [10.136, 1.412, 6.729], [7.771, 1.327, 12.162], [3.748, 0.433, 10.201], [8.237, 4.099, 6.025], [4.528, 6.225, 8.4], [0.327, 8.457, 12.079], [8.641, 9.618, 7.886], [7.549, 8.554, 5.034], [3.553, 0.922, 11.739], [3.102, 2.476, 11.74], [0.167, 6.698, 8.42], [8.772, 8.165, 7.184], [3.753, 8.69, 8.861], [2.839, 9.989, 9.25], [9.89, 0.076, 7.607], [9.923, 4.277, 10.003], [5.056, 0.969, 12.38], [0.75, 8.021, 7.624], [9.815, 7.358, 11.419], [1.016, 9.897, 11.691], [2.434, 0.303, 7.919], [7.334, 8.664, 10.38], [8.247, 7.794, 11.39], [2.336, 3.47, 10.73], [3.306, 4.326, 9.783], [5.025, 7.752, 8.444], [9.002, 6.321, 5.215], [6.199, 1.773, 10.113], [10.246, 2.674, 7.757], [9.292, 1.662, 11.697], [6.013, 2.256, 8.59], [10.379, 0.512, 12.037], [3.163, 4.462, 6.996], [10.31, 2.828, 9.352], [1.446, 4.465, 11.65], [6.493, 9.776, 11.162], [3.552, 1.296, 5.675], [1.809, 5.321, 6.694], [2.415, 10.438, 12.395], [9.44, 5.14, 6.244], [1.423, 5.681, 8.247], [2.34, 0.419, 6.31], [10.321, 4.47, 11.596], [8.935, 7.883, 5.575], [7.305, 10.165, 7.161], [1.484, 9.695, 10.121], [9.713, 3.127, 12.317], [4.047, 4.688, 8.388], [1.264, 8.144, 6.074], [5.156, 1.198, 7.694], [0.493, 4.634, 5.974], [6.258, 7.83, 9.507], [6.389, 0.851, 11.445], [9.319, 1.772, 10.072], [9.471, 5.82, 7.721], [0.996, 1.225, 5.904], [10.416, 8.448, 5.171], [9.837, 5.902, 12.15], [2.024, 6.709, 5.828], [6.22, 2.295, 5.566], [6.49, 9.203, 6.113], [7.465, 2.416, 7.882], [5.609, 8.139, 6.968], [10.315, 7.135, 9.898], [2.268, 9.375, 5.787], [1.348, 2.55, 9.816], [5.518, 10.246, 5.378], [3.679, 4.002, 25.106], [0.008, 3.86, 17.761], [6.164, 9.251, 23.338], [7.639, 2.251, 24.725], [0.748, 3.891, 19.701], [4.736, 9.209, 19.51], [0.831, 0.215, 17.609], [0.914, 2.248, 23.339], [3.682, 7.5, 25.102], [6.161, 2.252, 23.343], [8.886, 2.26, 23.138], [3.682, 0.501, 25.103], [1.776, 5.645, 18.964], [5.049, 4.002, 23.633], [3.639, 9.253, 23.146], [1.264, 9.311, 15.219], [-0.43, 2.112, 19.605], [0.914, 5.748, 23.342], [1.239, 0.496, 25.153], [8.934, 0.503, 25.091], [9.111, 5.754, 16.609], [-0.2, 3.998, 23.624], [4.762, 7.492, 21.45], [6.493, 7.502, 25.154], [1.238, 3.996, 25.154], [1.567, 5.321, 15.573], [6.231, 4.456, 17.403], [4.847, 0.44, 21.341], [8.426, 4.004, 17.362], [-0.196, 7.497, 23.622], [3.635, 5.753, 23.147], [7.418, 3.992, 21.343], [-0.508, 9.21, 19.56], [7.439, 0.633, 20.973], [6.116, 4.047, 19.737], [2.284, 0.47, 21.231], [6.06, 7.43, 19.778], [-0.196, 0.497, 23.622], [6.494, 0.5, 25.153], [5.437, 6.107, 15.135], [5.903, 7.364, 17.637], [8.664, 9.246, 21.035], [3.393, 2.224, 20.945], [1.239, 7.499, 25.153], [-0.523, 0.449, 21.49], [6.163, 5.751, 23.343], [0.916, 9.248, 23.336], [0.744, 7.505, 19.806], [4.745, 4.134, 21.492], [7.474, 7.526, 21.288], [8.932, 4.003, 25.099], [8.649, 2.347, 20.973], [8.934, 7.5, 25.094], [7.64, 5.749, 24.726], [3.634, 2.256, 23.148], [8.887, 5.752, 23.137], [6.492, 4.001, 25.156], [2.384, 2.247, 24.732], [7.64, 9.249, 24.723], [5.051, 0.5, 23.631], [8.89, 9.252, 23.137], [2.386, 9.247, 24.729], [-0.525, 7.522, 21.491], [0.555, 5.721, 17.093], [2.093, 7.584, 21.28], [8.609, 5.782, 21.042], [2.386, 5.747, 24.732], [5.052, 7.501, 23.631], [3.318, 9.177, 21.018], [7.703, 2.925, 19.077], [-0.486, 3.996, 21.408], [0.807, 0.478, 19.761], [1.866, 9.281, 16.97], [3.426, 5.622, 21.038], [7.219, 9.197, 19.451], [2.039, 2.22, 19.415], [2.242, 3.961, 21.199], [4.999, 5.88, 16.918], [8.453, 8.703, 16.683], [4.867, 2.413, 19.597], [2.041, 9.207, 19.387], [5.979, 0.276, 19.67], [-0.558, 5.845, 19.55], [7.287, 5.789, 19.487], [6.535, 3.709, 14.162], [8.41, 2.878, 15.889], [4.77, 5.691, 19.459], [0.756, 7.781, 17.551], [0.749, 2.246, 15.456], [2.836, 7.009, 13.912]]}, "run_times": ["melt and quench of 2 cells with the learned potential PET-MAD, 64 runs (162 atoms): 2,031 to 5,428 s each on 4 vCPUs (AMD EPYC, Intel Xeon).", "r²SCAN relaxation, 127 runs (162 atoms): 138 to 1,164 s each on 16 vCPUs (AMD EPYC, Intel Xeon).", "HSE06 single point, 4 runs (162 atoms): 661 to 1,314 s each on 16 vCPUs (AMD EPYC, Intel Xeon)."]}